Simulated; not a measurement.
{"title": "On bare monoclinic HfO₂(-111), NbF₅ converts the oxide: one Hf atom leaves with F ligands, and the rest of the reagent stays", "sort": "conversion", "process": "A model of a step in thermal atomic layer etching. Materials and reagents are varied systematically, so this pair needn't be a known or workable etch.", "surface": "bare monoclinic HfO₂(-111). The reacting atom is one of the top Hf atoms, chosen for its low coordination. It starts with 6 O as neighbours.", "notation": "Each energy is that of its equation's right side less the left, so it's negative where energy is released. What isn't in square brackets is a gas.", "series": [{"series": "On oxides, NbF₅ converts the oxide: a metal atom leaves with F ligands, and the rest of the reagent stays", "what_changes": "the surface", "here": "bare monoclinic HfO₂(-111)"}, {"series": "On bare monoclinic HfO₂(-111), a reagent converts the oxide: one Hf atom leaves with F ligands, and the rest of the reagent stays", "what_changes": "the reagent", "here": "NbF₅"}], "method": {"slab": "The slab was cut from the bulk crystal, with 3 trilayers, of which the lowest is held. Its back is bare and relaxed. For this record DFT relaxed all but the 36 held atoms of the slab's 108 (Hf₃₆O₇₂), in a periodic cell of 11.87 by 12.09 Å at 114° (1.31 nm²) that is 27.5 Å high.", "dft": "Plane-wave PAW DFT in our DFT code, with a cutoff of 570 eV (around which the plane waves fade out), the Γ point alone, Gaussian smearing of 0.02 eV and a dipole correction. Each gas is one molecule in a box, at the same cutoff. Structures were converged on r²SCAN+rVV10's own forces, to 0.03 eV/Å unless a doubt says otherwise, by our optimiser, in which a learned potential only chooses the next point. Each energy is then a single point with a search for lower electronic states, magnetic ones included. The values in HSE06-D3(BJ), rev-vdW-DF2, RPBE and ωB97M-V are such single points on r²SCAN+rVV10's structures, and not those methods' own minima or saddles. RPBE has no dispersion term, so can put a state that dispersion binds, as it does a large adsorbed molecule, far too high.", "search": "Each changed surface was searched with the potential PET-MAD-S 1.6, learned from r²SCAN without spin, with D3(BJ) added, in 432 relaxations from random starts, short hot dynamics, ligands placed anew and hops of anions. Only forms in which every ligand is whole and bonded to some metal atom or the new centre, and no other metal atom has moved by over 1.6 Å, were counted. Those counts include a deeper search, from new starts and with more moves of anions, for the surface with 1 Nb in place of its Hf atom, and 1 F adsorbed. Molecules' shapes and spins were searched with the learned potential OrbMol-v2. DFT relaxed the lowest one or few of each, and its own lowest is given. A lower form may exist."}, "known_errors": ["This sort of step hasn't been checked against measurements on surfaces.", "A search with twice the effort and another seed led DFT to a form of one of the changed surfaces over 0.1 eV lower in 11 of 46 repeated cases (by up to 1.33 eV). Those repeats were made without any deeper search. On halides, slabs with 1.5 to 2.1 times the atoms changed 12 cases' energies by 0.076 eV on average (2.1% of their mean size), and by at most 0.22. VASP, on the same structures and where it found the same total moments, changed 26 cases' energies by 0.035 eV on average (1.3% of their mean size), and by at most 0.18. A finer k-mesh changed 24 cases' energies by 0.007 eV on average (0.2% of their mean size), and by at most 0.08.", "With two or more ligands on the atom, one search alone can miss a far lower form. ", "Molecules and crystals passed our check of the changes between like cases, against measured or tabulated enthalpies, which include the vibrations that these energies lack. r²SCAN+rVV10's mean errors, with their shares of the enthalpies' mean size, were 0.17 eV (5%) for 19 sublimations of halides, 0.10 eV (9%) for 13 gaseous dimers and adducts, 0.31 eV (33%) for 9 gas reactions that each exchange two to four F for Cl (half of it from InF₃ alone) and 0.33 eV (35%) for 4 reactions that form gaseous acetylacetonates. In the first two groups its values mostly lie above the enthalpies. On r²SCAN+rVV10's structures the four shares were 4, 8, 50 and 52% in HSE06-D3(BJ); 11, 10, 39 and 46% in rev-vdW-DF2; 43, 42, 41 and 53% in RPBE; 4, 5, 35 and 24% in ωB97M-V.", "Energies are electronic ones, extrapolated to no smearing, with no zero-point, thermal or entropy terms and no spin–orbit coupling. They hold for this slab and coverage, and the slab's size wasn't varied for this case.", "These are differences between minima. No barrier was calculated, nor any decomposition of the ligands, and each gas is the one written molecule, though some would condense or form larger ones.", "A conversion counts from the free reagent and the bare surface, so it includes the binding of all that stays. The merely adsorbed reagent may lie far lower, so a negative value doesn't show that the oxide is etched."], "values": [{"quantity": "energy of the conversion", "definition": "[the starting surface] + NbF₅ → [the surface with 1 Nb in place of its Hf atom, and 1 F adsorbed] + HfF₄", "eV": {"r²SCAN+rVV10": -0.68, "HSE06-D3(BJ)": -0.76, "rev-vdW-DF2": -0.72, "RPBE": -0.6, "ωB97M-V": -0.66}, "agreement": "The 4 methods with dispersion agree on the sign, and span 0.10 eV, or 15% of r²SCAN+rVV10's value. RPBE, without dispersion, has the same sign as r²SCAN+rVV10."}], "states": {"about": "All of these are r²SCAN+rVV10's, unless a key names another method. An atom's number is its place in the cell, and a bonded neighbour is any atom within about 1.3 times the sum of the covalent radii. A slab's gap and edges are those of the whole thin slab at its k-points, surface states and underside included, so they aren't the material's own. Where a molecule has no bound empty level, its LUMO is a state of its box. The dipole is the whole cell's, and is positive where its positive end is on top. Numbers differ from state to state. Positions are those of the reacting atom, its ligands and their bonded neighbours, or of the atoms around a vacancy, with the vacuum along +z.", "each": [{"state": "the starting surface", "formula": "Hf₃₆O₇₂", "bonded_neighbours_Å": {"Hf99": "O106 1.97, O75 1.99, O96 2.11, O78 2.24, O102 2.26, O105 2.26"}, "bonds_that_tie_it_to_the_surface_Å": {"Hf99": [1.97, 1.99, 2.11, 2.24, 2.26, 2.26]}, "bader_charges_e": {"Hf99": 2.69}, "gap_eV": {"r²SCAN+rVV10": 4.56, "HSE06-D3(BJ)": 5.67}, "band_edges_from_the_vacuum_eV": {"r²SCAN+rVV10": {"highest_filled": -6.86, "lowest_empty": -2.3}, "HSE06-D3(BJ)": {"highest_filled": -7.54, "lowest_empty": -1.87}}, "dipole_e_Å": 0.0, "positions_Å": "O75 -0.26 2.71 12.28; O78 -3.05 3.57 12.62; O96 0.09 5.15 13.83; Hf99 -1.19 3.47 13.87; O102 -2.40 1.60 14.22; O105 -2.34 5.36 14.33; O106 0.33 2.60 14.77"}, {"state": "NbF₅", "formula": "NbF₅", "bonded_neighbours_Å": {"Nb1": "F4 1.84, F6 1.84, F5 1.84, F3 1.87, F2 1.87"}, "bader_charges_e": {"Nb1": 3.08, "F6": -0.6}}, {"state": "the surface with 1 Nb in place of its Hf atom, and 1 F adsorbed", "formula": "Hf₃₅NbO₇₂F", "other_starts_relaxed_by_dft_lie_higher_by_eV": [0.02, 0.04, 0.17], "bonded_neighbours_Å": {"Nb108": "O105 1.83, O75 1.90, O96 1.94, O78 2.18, O104 2.18, O101 2.30"}, "bonds_that_tie_it_to_the_surface_Å": {"Nb108": [1.83, 1.9, 1.94, 2.18, 2.18, 2.3]}, "ligands'_bonds_to_metal_atoms_Å": ["F: F109–Hf88 1.93"], "bader_charges_e": {"Nb108": 2.82, "F109": -0.73}, "gap_eV": {"r²SCAN+rVV10": 3.39, "HSE06-D3(BJ)": 4.48}, "band_edges_from_the_vacuum_eV": {"r²SCAN+rVV10": {"highest_filled": -7.2, "lowest_empty": -3.81}, "HSE06-D3(BJ)": {"highest_filled": -7.9, "lowest_empty": -3.42}}, "dipole_e_Å": -0.25, "positions_Å": "O75 -0.31 2.69 12.28; O78 -2.96 3.55 12.60; Hf88 2.06 5.69 13.53; O96 0.01 5.08 13.55; O101 -2.36 1.62 14.20; O104 -2.29 5.30 14.31; O105 0.20 2.70 14.74; Nb108 -1.13 3.52 13.78; F109 1.87 5.93 15.43"}, {"state": "HfF₄", "formula": "HfF₄", "bonded_neighbours_Å": {"Hf1": "F5 1.89, F2 1.89, F4 1.89, F3 1.89"}, "bader_charges_e": {"Hf1": 2.78, "F2": -0.69, "F3": -0.69, "F4": -0.69, "F5": -0.69}, "homo_lumo_gap_eV": {"r²SCAN+rVV10": 9.38, "HSE06-D3(BJ)": 10.48}, "positions_Å": "Hf1 7.72 7.95 7.55; F2 6.52 6.53 7.22; F3 7.17 9.48 6.59; F4 7.73 8.34 9.40; F5 9.46 7.45 7.01"}]}, "run_times": ["r²SCAN+rVV10 relaxation in our DFT code, with the learned potential PET-MAD choosing the steps, 5 runs (108 to 109 atoms): 40 to 68 s each on 16 vCPUs (AMD EPYC).", "r²SCAN+rVV10 single point in our DFT code, with a search for lower electronic states, 5 runs (108 to 109 atoms): 88 to 161 s each on 16 vCPUs (AMD EPYC).", "search for low forms with the learned potential PET-MAD and D3(BJ), 3 runs (109 to 111 atoms): 1,598 to 2,871 s each on 16 vCPUs (AMD EPYC, Intel Xeon).", "search for low forms with the learned potential PET-MAD and D3(BJ), 2 runs (108 to 111 atoms): 1,807 to 2,414 s each on 32 vCPUs (AMD EPYC).", "rev-vdW-DF2 single point in our DFT code, with a search for lower electronic states, 2 runs (108 to 109 atoms): 42 to 49 s each on 16 vCPUs (AMD EPYC).", "RPBE single point in our DFT code, with a search for lower electronic states, 2 runs (108 to 109 atoms): 43 to 53 s each on 16 vCPUs (AMD EPYC).", "HSE06-D3(BJ) single point in our DFT code, with a search for lower electronic states, 2 runs (108 to 109 atoms): 19 s each on one H200.", "ωB97M-V single point in our DFT code, with a search for lower electronic states, 2 runs (108 to 109 atoms): 45 to 59 s each on one H200.", "search for a molecule's low forms with the learned potential OrbMol-v2, 2 runs (5 to 6 atoms): 16 s each on 8 vCPUs (AMD EPYC, Intel Xeon).", "r²SCAN+rVV10 relaxation of a molecule in our DFT code, with the learned potential OrbMol-v2 choosing the steps, 2 runs (5 to 6 atoms): 16 to 21 s each on 16 vCPUs (AMD EPYC).", "r²SCAN+rVV10 single point of a molecule in our DFT code, with a search for lower electronic states, 2 runs (5 to 6 atoms): 39 to 57 s each on 8 vCPUs (AMD EPYC).", "rev-vdW-DF2 single point of a molecule in our DFT code, with a search for lower electronic states, 2 runs (5 to 6 atoms): 20 to 22 s each on 8 vCPUs (AMD EPYC).", "RPBE single point of a molecule in our DFT code, with a search for lower electronic states, 2 runs (5 to 6 atoms): 11 s each on 8 vCPUs (AMD EPYC).", "HSE06-D3(BJ) single point of a molecule in our DFT code, with a search for lower electronic states, 2 runs (5 to 6 atoms): 11 to 12 s each on one H200.", "ωB97M-V single point of a molecule in our DFT code, with a search for lower electronic states (6 atoms): 12 s on one H200.", "ωB97M-V single point of a molecule in our DFT code, with a search for lower electronic states (5 atoms): 17 s on one H100."]}